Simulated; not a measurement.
{"step": "Ru(C2H5)Cp(CO)2* + O* → Ru(C2H5)(CO)2* + cyclo[CH(O)CHCHCHCH]*", "covered_by": "O*, 12 in the cell, or 7.5 a nm²", "abbreviations": {"Cp": "cyclopentadienyl, C5H5"}, "face": "Ru(0001)", "about": "Part of a network of reactions for the thermal atomic layer deposition of Ru on itself. The slab was cut from the crystal at rev-vdW-DF2's lattice (a = 2.711, c = 4.276 Å), and is 6.4 Å thick, with its lowest 50% of atoms held. In rev-vdW-DF2's tests of this slab with Cl, CO and an adatom, a finer k-mesh than the energies' moved an energy of adsorption by up to 0.01 eV (0.5%), a wider cell (where the site was the same) by 0.01 eV (0.6%), and more held layers by 0.07 eV (3.3%), where the percentages are of those energies' mean size.", "method": "Plane-wave PAW DFT in our DFT code. rev-vdW-DF2 made the structures and vibrations, from starts that learned potentials proposed, and r²SCAN+rVV10, optB88-vdW and RPBE are single points on those structures. optB88-vdW is close kin to rev-vdW-DF2, so their agreement shows little. RPBE has no dispersion, so it binds large fragments too weakly, to the slab and to each other. A star marks what is adsorbed. Energies are electronic, with no zero-point energy unless they say so. PET-MAD ran with D3 dispersion. The slab is Ru100, with its lowest 50 atoms held, in a cell of 1.59 nm² by 25 Å, with a dipole correction. Its k-mesh is 2×2 shifted for structures and 3×3 shifted for energies, which are extrapolated from a Gaussian smearing of 0.2 eV. Each energy had a search for lower electronic states. rev-vdW-DF2's also tested for a magnet, and the other methods have spin only where it found one. In a bond or a structure the slab's atoms are marked (s) and the layer's (l), and z is from the slab's highest atom under the layer alone. Atoms count as bonded within 1.22 times the sum of their covalent radii plus 0.1 Å, and hollows of different stacking aren't told apart. Wavenumbers are with the slab held still, so by the reduced mass the stretch of a bond to one of its atoms is too low, by up to about half where that atom is much the lighter. The layer is held still too, so the stretch of a heavy atom's bond to one of its light atoms can be several times too low. The layer's copies are spectators, and whatever the equation names is added to them. Every structure has that same count, which stay whole on the slab but are arranged anew, and its energy is taken against the layer alone, as its own search arranged it, which needn't be the lowest way. What is added can squeeze the spectators into the rest of a small cell, which can cost more than on a wide face at this coverage. Only a metal atom that is added, bare or in a complex, may bond to spectators, and not if one of its ligands is their like. Any other bond to one counts as another species, and so as another step. Whether such a layer would form, or last at a process's temperature, isn't tested here. Each reactant and product is at its lowest found, in a cell of its own with the whole layer. But Ru(C2H5)Cp(CO)2* was sought by landing the free molecule, so a lower form may lie behind a barrier. A path may pass through such a form, and the values still count from the given one.", "the_layer_alone_in_rev-vdW-DF2": {"copies_by_their_bonds": {"O to 3 Ru": 12}}, "search": "The learned potential PET-MAD began 64 scans, and refined the lowest. Another search began from a low pose of Ru(C2H5)Cp(CO)2* that DFT had relaxed. DFT tried only the lowest few paths, and a lower one may exist. Moves between sites, of the spectators too, are taken to be faster than the step.", "known_errors": ["Against 15 barriers of small molecules on Ru, Rh, Ir and NiAl, derived from measurements (three are those of functionals that match molecular beams, one of them RPBE), the mean absolute error was 0.41 eV (46% of the mean size) in rev-vdW-DF2, 0.50 (55%) in r²SCAN+rVV10, 0.35 (39%) in optB88-vdW and 0.16 (18%) in RPBE. On average rev-vdW-DF2 put the 7 from the gas 0.56 eV (77%) too low, the 5 splittings on the surface 0.29 eV (31%) too low and the 3 recombinations 0.28 eV (22%) too high. In rev-vdW-DF2, 29 differences between them of over 0.2 eV (0.87 on average) were 58% off, and 86% had the right sign. So rev-vdW-DF2 missed our pass mark (0.2 eV and 25%, with differences under 50% off and 85% right in sign). RPBE met it. Trends between faces are barely tested. No measured case had a halogen, a precursor or a large ligand, or was on Mo or a silicide.", "In all 26 whole reactions that were checked against tabulated enthalpies (of metal halides, carbonyls and RuO₄), all four methods put the way from the gaseous precursor to the film too far uphill, by a mean 1.6 to 1.9 eV a molecule (47% to 57% of the mean size). Their spread doesn't show this error, and how it's shared among the steps is unknown.", "That check is of clean faces. Among spectators only two values were checked, water's binding among O on Ru and CO's barrier to burning among O on Rh (with 0.44 of a layer, against the measured 0.5), and the mean absolute error was 0.18 eV (20% of the mean size) in rev-vdW-DF2, 0.33 (37%) in r²SCAN+rVV10, 0.18 (21%) in optB88-vdW and 0.27 (30%) in RPBE. These are too few for a pass.", "A lower arrangement may exist. A fragment that is no step's reactant has seldom had such a start.", "Of 161 random states and tops on covered faces, a search twice as long from another seed found one lower by over 0.1 eV for 29 (18%), by 1.12 eV at most, and only a higher one for 25. It found one for 1 of the 2 that had none.", "In 14 random cases with no spin in the narrower cells, VASP's r²SCAN+rVV10 gave the saddles' heights over their two ends within 0.008 eV of this program's on average (1.0% of their mean size), and 0.04 eV at worst."], "outcome": "The top is a saddle that was converged on DFT's forces, with a negative curvature along its mode. DFT relaxations from its two sides gave the structures before and after it. Those could stop at 0.05 eV/Å, so either may be a shelf and no true minimum. It's the highest point of a path of several stages, not all of which DFT followed.", "top_above_the_reactants_eV": {"covered": {"rev-vdW-DF2": 3.03, "r²SCAN+rVV10": 3.09, "optB88-vdW": 2.89, "RPBE": 2.85, "range": "0.24 eV, 8% of their mean size (0.20 eV without RPBE)"}}, "rates": {"about": "By transition-state theory, at kT/h over the highest in free energy of the top and the two sides, with no tunnelling, diffusion or count of equivalent paths. Where two fragments meet, a constant is per site, and is to be multiplied by both coverages. The adsorbate's atoms vibrate harmonically on a rigid slab, with imaginary modes and those under 50 cm⁻¹ raised to that, which understates the entropy of what is loosely bound. They leave out the layer's own vibrations and the entropy of its arrangements. The products apart have no energy here, so no rise to them is counted.", "°C": [200, 300, 400], "forward": {"rev-vdW-DF2_zero_point_change_to_the_top_eV": -0.09, "rev-vdW-DF2_prefactor_over_the_top_at_300_°C_per_s": "9.9e+13", "log10_rate_constant_per_s": {"rev-vdW-DF2": [-17.4, -11.9, -7.9], "r²SCAN+rVV10": [-18.0, -12.4, -8.4], "optB88-vdW": [-15.9, -10.6, -6.9], "RPBE": [-15.4, -10.2, -6.5], "range": [2.6, 2.2, 1.9], "range_without_RPBE": [2.1, 1.8, 1.5]}}}, "in_rev-vdW-DF2": {"apart": {"Ru(C2H5)Cp(CO)2*": "Ru to 3 Ru; C to 3 Ru (×2); O to 1 Ru (×2)", "O*": "O to 3 Ru"}, "along_the_path": {"before": {"eV_against_the_top_on_the_structures_mesh": -0.58, "parting_Ru1–C15_Å": 2.1, "forming_C17–O23_Å": 1.41, "bonded": "Ru to 3 Ru; C to 2 Ru; O to 1 Ru (×2); C to 3 Ru"}, "top": {"eV_against_the_top_on_the_structures_mesh": 0.0, "parting_Ru1–C15_Å": 2.67, "forming_C17–O23_Å": 1.43, "bonded": "Ru to 3 Ru; C to 1 Ru; O to 1 Ru; C to 3 Ru; O to 2 Ru"}, "after": {"eV_against_the_top_on_the_structures_mesh": -0.69, "parting_Ru1–C15_Å": 5.6, "forming_C17–O23_Å": 1.46, "bonded": "Ru to 3 Ru; C to 2 Ru; O to 1 Ru; C to 3 Ru; O to 3 Ru"}}, "at_the_top": {"bonds_to_the_slab_Å": {"Ru1–Ru(s)": [2.54, 2.74, 2.88], "C19–Ru(s)": [2.42], "O20–Ru(s)": [2.23], "C21–Ru(s)": [2.06, 2.09, 2.12], "O23–Ru(s)": [2.1, 2.27]}, "own_bonds_Å": {"Ru1–C2": 2.12, "C2–C5": 1.51, "C9–C11": 1.36, "C11–C13": 1.45, "C13–C15": 1.38, "C9–C17": 1.5, "C15–C17": 1.51, "Ru1–C19": 1.83, "C19–O20": 1.21, "Ru1–O22": 2.26, "C21–O22": 1.24, "C17–O23": 1.43}, "bader_charge_e": -0.83, "bader_charges_e": {"Ru1": 0.6, "C2": -0.15, "C5": 0.04, "C9": -0.02, "C11": -0.01, "C13": -0.01, "C15": -0.1, "C17": 0.45, "C19": 0.66, "O20": -1.1, "C21": 0.48, "O22": -1.07, "O23": -0.99}, "work_function_eV": {"the_layer_alone": 6.06, "with_it": 5.16}, "wavenumbers_cm-1": "74i 30 49 61 67 84 102 112 136 139 142 158 184 193 227 255 270 285 317 336 383 403 410 427 437 453 522 528 566 588 666 695 763 806 839 861 877 924 932 976 1016 1030 1037 1061 1112 1120 1151 1198 1244 1264 1358 1360 1382 1412 1434 1439 1468 1520 1660 2702 2904 2914 2959 2971 3008 3108 3120 3128 3138", "to_the_nearest_spectators_Å": ["H16–O(l) 2.62", "C21–O(l) 2.71", "C21–O(l) 2.85"], "structure_Å": "Ru1 0.00 0.00 2.09; C2 -0.27 1.08 3.89; H3 -0.64 0.30 4.59; H4 -1.14 1.68 3.57; C5 0.82 1.94 4.49; H6 1.12 2.74 3.80; H7 0.45 2.42 5.41; H8 1.71 1.36 4.76; C9 0.28 -4.01 3.91; H10 -0.26 -4.96 3.90; C11 0.49 -3.18 4.97; H12 0.17 -3.36 5.99; C13 1.18 -1.99 4.52; H14 1.54 -1.20 5.18; C15 1.37 -2.03 3.16; H16 2.20 -1.59 2.62; C17 0.67 -3.27 2.67; H18 -0.34 -2.92 2.32; C19 1.67 0.72 1.90; O20 2.75 1.22 2.11; C21 -2.40 -0.41 1.33; O22 -2.16 -0.50 2.54; O23 1.26 -3.98 1.57; Ru(s) 1.48 -1.05 -0.15; Ru(s) 0.16 1.25 -0.12; Ru(s) -1.13 -1.11 -0.14; Ru(s) 2.90 1.26 -0.12; Ru(s) -3.86 -1.09 0.00; Ru(s) -2.51 1.23 -0.01; Ru(s) 2.77 -3.44 -0.04; Ru(s) 0.23 -3.47 -0.18; O(l) 4.10 -2.64 1.15; O(l) -3.87 -2.68 1.20; O(l) -3.86 2.04 1.22"}}, "notes": ["Some of the clean face's values are from a cell of another width.", "The clean face's top is no saddle."], "doubts": ["Some of these results are doubtful; see the notes after them."], "notes_on_the_results": {"doubts": ["In rev-vdW-DF2 1 of 6 starts of Ru(C2H5)Cp(CO)2* didn't stay as they were. The lowest of those became Ru(C2H5)Cp(CO)* + CO*, 0.02 eV below the given state, which may be short-lived.", "The new bond has already formed in the minimum before this top. DFT didn't follow the way there, so the barrier may be too low."]}, "run_times": ["a search for a fragment's layers with the learned potential PET-MAD (137 atoms): 3,325 s on 16 vCPUs (AMD EPYC).", "anneals by molecular dynamics, and relaxations with a learned potential, and not DFT (112 atoms): 113 s on one shared H100.", "relaxations with a learned potential, and not DFT (112 atoms): 1 s on one shared H100.", "rev-vdW-DF2 relaxation of a slab in our DFT code, 4 runs (112 atoms): 83 to 99 s each on 16 vCPUs (AMD EPYC).", "rev-vdW-DF2 single point on a slab in our DFT code, with a search for lower electronic states, 4 runs (112 to 135 atoms): 46 to 1,572 s each on 16 vCPUs (AMD EPYC, Intel Xeon).", "a search for a fragment's poses with the learned potential PET-MAD (122 atoms): 853 s on 16 vCPUs (AMD EPYC).", "a search for a step's saddles with the learned potential PET-MAD, 3 runs (123 to 135 atoms): 6,517 to 8,853 s each on 16 vCPUs (AMD EPYC, Intel Xeon).", "a search for a fragment's poses among spectators with the learned potential PET-MAD (134 atoms): 793 s on 16 vCPUs (AMD EPYC).", "rev-vdW-DF2 search for a saddle and its ends in our DFT code, with the learned potential PET-MAD choosing the steps, 2 runs (135 atoms): 5,185 to 27,833 s each on 16 vCPUs (Intel Xeon).", "r²SCAN+rVV10 single point on a slab in our DFT code, with a search for lower electronic states, 2 runs (112 to 135 atoms): 363 to 390 s each on 16 vCPUs (AMD EPYC).", "optB88-vdW single point on a slab in our DFT code, with a search for lower electronic states, 2 runs (112 to 135 atoms): 110 to 273 s each on 16 vCPUs (AMD EPYC, Intel Xeon).", "RPBE single point on a slab in our DFT code, with a search for lower electronic states, 2 runs (112 to 135 atoms): 75 to 230 s each on 16 vCPUs (AMD EPYC).", "rev-vdW-DF2 relaxation of a held top in our DFT code, with the learned potential PET-MAD choosing the steps (135 atoms): 223 s on 16 vCPUs (AMD EPYC).", "rev-vdW-DF2 force constants of an adsorbate by finite differences in our DFT code, 4 runs (135 atoms): 1,305 to 4,669 s each on 16 vCPUs (AMD EPYC, Intel Xeon)."]}